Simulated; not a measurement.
{"reaction": "[AlCl2Br]2 → 2 AlCl2Br", "what": "Splitting the dimer of bromodichloroaluminium, in the gas", "about": "Each species is calculated as one uncharged molecule in vacuum, in its lowest form found, whatever its form in a real solid, liquid or vapour. Molecules are chosen to fill series, and some have never been made.", "series": ["Splitting the dimer of MCl2Br, in the gas", "Splitting the dimer of AlBrZ2, in the gas", "Splitting the dimer of AlCl2Z, in the gas"], "method": {"program": "The DFT code, in Gaussian basis sets, with all electrons and scalar relativity (X2C).", "structures": "Shapes, conformers and spins were searched with the learned potential OrbMol-v2. The lowest few of each spin were then relaxed in PBE0-D3(BJ), which also gave the harmonic vibrations. That used x2c-TZVPPall on C and H, and the energies' basis on other atoms.", "energies": "Single points on those structures, each with a search for lower electronic states, in x2c-TZVPPall (quadruple zeta from K on) with added diffuse functions, and with no counterpoise correction. Open shells are unrestricted, and so is a singlet where that lowers it. Each species has the spin that is lowest in ωB97M-V, which is the main method. ωB97M(2) is a double hybrid.", "CCSD(T)": "On restricted Hartree–Fock orbitals, in x2c-TZVPPall, plus MP2's change on going to x2c-QZVPPall with added diffuse functions. Hf to Hg instead have cc-pwCVTZ-PP and cc-pwCVQZ-PP, with core potentials. The valence is correlated, with any shells just under it, and the rest is frozen. It isn't extrapolated to a complete basis.", "thermal_terms": "An ideal gas at 1 bar, of rigid rotors with PBE0-D3(BJ)'s unscaled harmonic vibrations. The entropy of modes under about 100 cm⁻¹ is damped by Grimme's formula. Only one conformer counts, so entropies and free energies of floppy molecules are rough. All the methods share these terms, and the spin–orbit shift.", "charges_and_bond_orders": "Intrinsic charges and spin populations come from the DFT code's own form of intrinsic atomic orbitals, and bond orders are Wiberg–Mayer indices in similar orbitals.", "spin_orbit_coupling": "Only degenerate radicals' first-order lowering is counted, from their PBE0 orbitals, or for a free atom from the DFT code's built-in PBE atom."}, "check_against_measurements": "On 20 measured enthalpies of splitting dimers (halides of Li, Na, K, Al, Ga, In, Sn and Fe, and Al2Me6), ωB97M-V is off by a mean of 5 kJ/mol (3.1%), and passes the marks that were set beforehand. Its changes between like molecules are 14% off, and 28 of the 28 clear ones have the right sign. The other methods' mean errors are PBE0-D3(BJ) 3.7%, r²SCAN-D4 3.7%, ωB97M(2) 2.9%, CCSD(T) 1.5% on 12. CCSD(T)'s leaves out 2 cases with a free Cu atom or opposed spins, withheld by a rule made after this check showed that such values can be far off.", "check_of_the_search": "Of 139 random reactions that were searched again, with 2.5 times the effort and other random starts, 0 of 263 species and 2 of 32 saddles came out over 4 kJ/mol lower. The largest fall in a barrier was 41 kJ/mol (13%). The reaction enthalpies moved by a mean of 0.1 kJ/mol (0.04%). That leaves out 1 whose repeat hadn't ended.", "products_less_reactants": {"enthalpy_at_298_K_kJ_per_mol": {"ωB97M-V": 126.9, "PBE0-D3(BJ)": 132.0, "r²SCAN-D4": 126.4, "ωB97M(2)": 124.6, "CCSD(T)": 124.7}, "agreement": "The 5 values agree on its sign. They span 7 kJ/mol, or 6% of ωB97M-V's.", "its_parts_kJ_per_mol": {"ωB97M-V electronic energy": 131.7, "spin–orbit shift": 0.0, "PBE0-D3(BJ) zero-point energy": -3.3, "heating to 298 K": -1.5}, "PBE0-D3(BJ)_entropy_at_298_K_J_per_mol_K": 185, "ωB97M-V_Gibbs_energy_at_1_bar_kJ_per_mol": {"298 K": 72, "500 K": 32, "700 K": -8}, "D3(BJ)_dispersion's_part_of_PBE0's_value_kJ_per_mol": 20.7}, "ceilings_on_the_rate": {"method": "A rough ceiling, as no path was searched: the equilibrium constant, times the rate at which the two products would rejoin if every collision of hard spheres 5 Å across did so, and at most kT/h. A barrier to rejoining, a change of spin or the need to line up makes the real rate lower, perhaps by powers of ten. It's the forward rate alone, in the high-pressure limit, so a small molecule at a reactor's pressure can be far slower, and a surface far faster. The rates aren't checked against measurements, and an error of 10 kJ/mol changes one 8-fold at 300 °C. The methods share their entropies, whose error can be tenfold too, and isn't in the spread.", "200 °C": {"log10_of_the_rate_per_s": {"ωB97M-V": 5.2, "PBE0-D3(BJ)": 4.7, "r²SCAN-D4": 5.3, "ωB97M(2)": 5.5, "CCSD(T)": 5.5}, "spread_across_methods_in_powers_of_ten": 0.8, "in_ωB97M-V": {"set_by": "the products' parting", "ΔH_kJ_per_mol": 124, "log10_of_the_prefactor_of_exp(−ΔH/RT)_per_s": 18.9}}, "300 °C": {"log10_of_the_rate_per_s": {"ωB97M-V": 7.7, "PBE0-D3(BJ)": 7.2, "r²SCAN-D4": 7.7, "ωB97M(2)": 7.9, "CCSD(T)": 7.9}, "spread_across_methods_in_powers_of_ten": 0.7, "in_ωB97M-V": {"set_by": "the products' parting", "ΔH_kJ_per_mol": 122, "log10_of_the_prefactor_of_exp(−ΔH/RT)_per_s": 18.8}}, "400 °C": {"log10_of_the_rate_per_s": {"ωB97M-V": 9.4, "PBE0-D3(BJ)": 9.0, "r²SCAN-D4": 9.5, "ωB97M(2)": 9.6, "CCSD(T)": 9.6}, "spread_across_methods_in_powers_of_ten": 0.6, "in_ωB97M-V": {"set_by": "the products' parting", "ΔH_kJ_per_mol": 121, "log10_of_the_prefactor_of_exp(−ΔH/RT)_per_s": 18.8}}}, "species": [{"species": "[AlCl2Br]2", "name": "bromodichloroaluminium dimer", "formula": "Al2Br2Cl4", "spin": "singlet", "starts_relaxed": {"by the learned potential": 48, "by DFT, until clearly higher": 6}, "in_PBE0-D3(BJ)": {"bonds_to_the_centre": [{"ligand": "Cl", "count": 2, "binds": "bridging", "distances_Å": {"Al–Cl": [2.267, 2.267]}, "sum_of_those_bonds'_orders": 1.08, "ligand's_intrinsic_charge_e": -0.24}, {"ligand": "Cl", "count": 2, "distances_Å": {"Al–Cl": 2.076}, "bond_order": 0.93, "relaxed_force_constant_N_per_m": 272, "ligand's_intrinsic_charge_e": -0.35}, {"ligand": "Br", "count": 2, "distances_Å": {"Al–Br": 2.228}, "bond_order": 1.0, "relaxed_force_constant_N_per_m": 227, "ligand's_intrinsic_charge_e": -0.28}], "angles_degrees": {"Br–Al–Cl": [110, 122], "Cl–Al–Cl": [91, 109]}, "distance_between_the_centres_Å": 3.167, "bond_order_between_the_centres": 0.04, "centre's_charge_e": {"intrinsic": 0.88, "Bader": 2.4}, "dipole_moment_D": 0.01, "highest_filled_level_eV": -8.91, "orbital_gap_eV": 7.61, "zero_point_energy_kJ_per_mol": 26.6, "entropy_at_298_K_J_per_mol_K": 482, "strongest_harmonic_infrared_bands_[cm⁻¹,km/mol]": [[117, 19], [154, 4], [289, 21], [429, 484], [585, 272]], "atoms_Å": "Al 0.000 0.000 0.000; Cl -1.561 -1.619 0.284; Cl 1.690 -0.825 -0.880; Br -0.952 1.859 -0.775; Al -1.236 -1.463 2.522; Cl 0.323 0.159 2.238; Cl -2.927 -0.643 3.406; Br -0.281 -3.322 3.293"}}, {"species": "AlCl2Br", "name": "bromodichloroaluminium", "formula": "AlBrCl2", "spin": "singlet", "starts_relaxed": {"by the learned potential": 16, "by DFT, until clearly higher": 3}, "in_PBE0-D3(BJ)": {"bonds_to_the_centre": [{"ligand": "Cl", "count": 2, "distances_Å": {"Al–Cl": 2.07}, "bond_order": 0.96, "relaxed_force_constant_N_per_m": 280, "ligand's_intrinsic_charge_e": -0.35}, {"ligand": "Br", "count": 1, "distances_Å": {"Al–Br": 2.22}, "bond_order": 1.04, "relaxed_force_constant_N_per_m": 234, "ligand's_intrinsic_charge_e": -0.28}], "angles_degrees": {"Br–Al–Cl": [120], "Cl–Al–Cl": [120]}, "centre's_charge_e": {"intrinsic": 0.97, "Bader": 2.37}, "dipole_moment_D": 0.25, "highest_filled_level_eV": -8.96, "orbital_gap_eV": 7.39, "zero_point_energy_kJ_per_mol": 11.6, "entropy_at_298_K_J_per_mol_K": 334, "strongest_harmonic_infrared_bands_[cm⁻¹,km/mol]": [[131, 6], [191, 25], [323, 5], [564, 162], [619, 161]], "atoms_Å": "Al 0.000 0.000 0.000; Cl 0.430 1.226 -1.611; Cl 1.456 -0.360 1.427; Br -2.009 -0.923 0.196"}}], "notes_on_the_results": {"remarks": ["The dimer is bridged by 2 Cl."]}, "run_times": ["search over shapes, conformers and spins, with the learned potential OrbMol-v2, 2 runs (4 to 8 atoms): 11 to 37 s each on 4 vCPUs (Intel Xeon).", "PBE0-D3(BJ) relaxations and vibrations, in the DFT code (8 atoms): 642 s on 8 vCPUs (AMD EPYC).", "single points in four functionals, with PBE0's charges and bond orders, in the DFT code (8 atoms): 117 s on 8 vCPUs (AMD EPYC).", "PBE0-D3(BJ) relaxations and vibrations, in the DFT code (4 atoms): 143 s on 4 vCPUs (AMD EPYC).", "single points in four functionals, with PBE0's charges and bond orders, in the DFT code (4 atoms): 37 s on 4 vCPUs (AMD EPYC).", "CCSD(T) in a triple-zeta basis, and MP2 in a quadruple-zeta one, in the DFT code (8 atoms): 189 s on 16 vCPUs (AMD EPYC).", "CCSD(T) in a triple-zeta basis, and MP2 in a quadruple-zeta one, in the DFT code (4 atoms): 16 s on 8 vCPUs (Intel Xeon)."]}